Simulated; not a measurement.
{"formula": "Ca2Ga3Al", "space_group": "Cm", "property": "Bader charges", "method": {"name": "r²SCAN, with Bader's analysis of the density", "program": "our DFT code", "known_error": "In our tests on over 100 crystals, our DFT code's and VASP's mean charges of an element differed by 0.01 e in the median, and by about 0.3 e at most, in perchlorates, where our DFT code's match a calculation with all the electrons."}, "notes": ["Sites are numbered by element in the order of the structure's list, and are given only where an element's atoms differ by 0.05 e or more.", "A Bader charge is not an oxidation state: in a salt it's usually smaller, and in an alloy it also counts how the atoms share the space.", "Our own script averages the atoms' charges, and gives any maximum of the density on a bond between two like atoms of a non-metal or metalloid to those atoms.", "Electrons between the atoms, as in an electride, count as an atom's unless the density has a maximum there."], "values": {"mean_charges_e": {"Ca": 1.32, "Ga": -1.06, "Al": 0.53}, "charges_of_unlike_sites_e": {"Ga1": -1.34, "Ga2": -0.98, "Ga3": -0.85}, "mean_basin_volumes_Å3": {"Ca": 14.6, "Ga": 26.9, "Al": 17.7}}, "structure": {"cell": {"a": 10.563, "b": 4.519, "c": 7.383, "beta": 133.57}, "sites": [["Ca", "2a", 0, 0, 0], ["Ca", "2a", 0.0891, 0, 0.5922], ["Ga", "2a", 0.3829, 0, 0.5775], ["Ga", "2a", 0.3837, 0, 0.1968], ["Ga", "2a", 0.7051, 0, 0.0194], ["Al", "2a", 0.7067, 0, 0.3945]], "relaxed_in": "r²SCAN", "starting_structure": "a calculated one from the Alexandria database"}, "ground_state": {"method": "r²SCAN", "program": "our DFT code", "energy_above_hull_meV_per_atom": 17, "magnetic_order": "none"}, "run_times": {"this_property": ["Our DFT code, r²SCAN single point with Bader charges (6 atoms, 768 k-points): 40 s on 4 vCPUs (AMD EPYC)."]}}